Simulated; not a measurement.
{"formula": "LiH2C5O4", "space_group": "P-1", "property": "phonon spectrum", "method": {"name": "harmonic phonons by finite displacements in r²SCAN", "program": "The DFT code for the forces and phonopy 4.13 for the interpolation, with our own scripts for the force constants and sums", "known_error": "In our tests of r²SCAN on insulators without moments, the highest optical frequency at Γ, without any longitudinal shift, was typically 1.3% from the measured one (91 crystals) and the entropy at 298 K 1.2% (62), with nine in ten within about 6 and 4%, but one soft polar mode was 30% too low."}, "notes": ["The force constants are from frozen waves at 8 distinct wavevectors, on a superlattice that is at least 10 Å across.", "The LO–TO splitting is from Born charges and ε∞ found by perturbation theory with r²SCAN.", "The sums over the modes are given whether or not the crystal survives to each temperature, and leave out anharmonicity and thermal expansion.", "An instability between the calculated wavevectors could be missed, as could a weak one to a uniform strain.", "The Debye temperature is that of a Debye spectrum with the same mean frequency, and can lie far from the usual one, which rests on the sound waves.", "The dispersion's lines are in the reciprocal axes of the conventional cell, and run from Γ up to the wave that doubles the primitive cell. A point with * is interpolated, which is least sure for the lowest branches, and can make a real mode imaginary. At ζ = 0 the longitudinal modes have their shift for that direction.", "Wavevectors q are in the reciprocal axes of the conventional cell.", "The remaining notes are on the crystal's structure and ground state.", "The gap in r²SCAN is typically 20 to 30% too narrow, by our tests."], "values": {"has_imaginary_modes": false, "highest_frequency_cm-1": 3214, "optical_frequencies_at_gamma_cm-1": [75, 85, 114, 121, 123, 129, 142, 162, 171, 207, 217, 266, 273, 290, 331, 342, 358, 377, 404, 409, 418, 423, 434, 463, 502, 510, 533, 536, 604, 616, 642, 682, 716, 754, 757, 794, 800, 825, 831, 843, 866, 972, 983, 995, 1064, 1076, 1145, 1177, 1182, 1284, 1291, 1340, 1353, 1370, 1406, 1419, 1497, 1523, 1535, 1548, 1594, 1596, 1634, 1714, 1734, 2516, 2531, 3212, 3213], "frequencies_at_zone_boundary_cm-1": {"q = (0, 0, 1/2)": [39, 58, 59, 71, 93, 111, 124, 128, 133, 151, 163, 171, 189, 213, 245, 272, 294, 345, 352, 360, 375, 389, 400, 403, 444, 458, 480, 499, 508, 530, 542, 606, 616, 647, 681, 720, 756, 756, 795, 799, 825, 829, 837, 874, 972, 984, 994, 1075, 1076, 1146, 1178, 1182, 1284, 1296, 1340, 1354, 1384, 1417, 1417, 1497, 1530, 1537, 1548, 1592, 1603, 1633, 1719, 1730, 2518, 2529, 3212, 3213], "q = (1/2, 0, 0)": [43, 69, 77, 98, 100, 102, 124, 139, 155, 158, 165, 167, 173, 214, 251, 270, 286, 340, 350, 355, 363, 392, 403, 411, 441, 449, 467, 496, 518, 529, 545, 607, 616, 641, 682, 720, 755, 757, 794, 794, 827, 828, 839, 879, 973, 982, 995, 1066, 1078, 1146, 1179, 1185, 1284, 1295, 1342, 1354, 1377, 1410, 1417, 1498, 1524, 1548, 1551, 1610, 1618, 1665, 1719, 1719, 2511, 2526, 3212, 3213], "q = (0, 1/2, 0)": [45, 72, 73, 82, 99, 114, 114, 127, 132, 155, 167, 169, 207, 207, 252, 267, 311, 319, 345, 356, 363, 376, 394, 426, 442, 472, 477, 500, 514, 544, 550, 610, 612, 642, 681, 716, 755, 756, 794, 802, 824, 831, 843, 871, 970, 985, 993, 1067, 1075, 1147, 1178, 1182, 1284, 1291, 1340, 1353, 1369, 1409, 1416, 1497, 1523, 1537, 1547, 1597, 1632, 1636, 1734, 1744, 2523, 2587, 3211, 3214], "q = (1/2, 1/2, 1/2)": [46, 65, 66, 92, 109, 111, 121, 133, 151, 158, 166, 171, 204, 214, 264, 279, 290, 306, 334, 353, 370, 381, 385, 427, 440, 474, 488, 495, 507, 526, 536, 607, 612, 642, 683, 715, 756, 760, 798, 801, 827, 830, 840, 876, 969, 986, 994, 1066, 1082, 1146, 1178, 1184, 1285, 1292, 1346, 1353, 1369, 1407, 1419, 1498, 1536, 1540, 1548, 1603, 1610, 1647, 1720, 1739, 2518, 2536, 3211, 3214], "q = (0, 1/2, 1/2)": [47, 50, 76, 85, 97, 105, 110, 130, 140, 163, 167, 170, 175, 206, 252, 287, 307, 317, 332, 360, 382, 384, 401, 422, 461, 464, 469, 480, 504, 523, 554, 607, 616, 643, 681, 721, 756, 758, 794, 798, 825, 830, 841, 871, 970, 985, 994, 1074, 1074, 1146, 1178, 1182, 1285, 1295, 1338, 1353, 1374, 1405, 1417, 1497, 1524, 1539, 1548, 1605, 1609, 1646, 1728, 1738, 2527, 2572, 3212, 3214], "q = (1/2, 0, 1/2)": [49, 68, 70, 80, 96, 114, 116, 129, 136, 152, 158, 176, 202, 217, 261, 284, 289, 321, 337, 362, 376, 388, 411, 417, 436, 440, 480, 488, 516, 537, 544, 605, 612, 641, 682, 717, 756, 757, 794, 800, 828, 830, 847, 869, 973, 982, 994, 1066, 1082, 1147, 1178, 1184, 1284, 1291, 1344, 1353, 1369, 1407, 1421, 1498, 1532, 1540, 1546, 1598, 1634, 1658, 1717, 1722, 2514, 2522, 3212, 3213], "q = (1/2, 1/2, 0)": [57, 81, 81, 100, 104, 118, 121, 132, 137, 153, 156, 179, 189, 198, 255, 273, 316, 319, 328, 357, 366, 384, 409, 420, 450, 452, 481, 489, 502, 530, 540, 604, 615, 641, 683, 723, 756, 760, 795, 796, 827, 829, 844, 873, 969, 986, 995, 1066, 1078, 1145, 1178, 1184, 1286, 1297, 1342, 1354, 1375, 1406, 1416, 1497, 1525, 1546, 1555, 1595, 1633, 1634, 1724, 1737, 2511, 2545, 3211, 3214]}, "dispersion_cm-1": {"(ζ, 0, 0)": {"ζ = 0": [0, 0, 0, 75, 85, 114, 121, 124, 129, 143, 162, 171, 207, 217, 266, 273, 290, 331, 342, 359, 383, 404, 409, 422, 423, 437, 472, 508, 510, 533, 544, 605, 616, 642, 683, 716, 755, 757, 794, 800, 825, 831, 843, 867, 972, 983, 995, 1067, 1076, 1145, 1178, 1182, 1284, 1294, 1340, 1354, 1386, 1410, 1419, 1497, 1535, 1542, 1548, 1594, 1634, 1635, 1715, 1734, 2516, 2534, 3212, 3213], "ζ = 1/4*": [32, 50, 70, 84, 93, 112, 122, 128, 138, 151, 161, 170, 188, 213, 259, 285, 288, 331, 339, 361, 376, 388, 408, 415, 435, 445, 478, 497, 511, 528, 547, 607, 616, 642, 681, 718, 755, 757, 793, 798, 825, 831, 839, 876, 972, 983, 994, 1067, 1077, 1146, 1178, 1183, 1284, 1293, 1344, 1354, 1379, 1409, 1419, 1498, 1529, 1547, 1548, 1602, 1623, 1652, 1714, 1730, 2512, 2531, 3212, 3213], "ζ = 1/2": [43, 69, 77, 98, 100, 102, 124, 139, 155, 158, 165, 167, 173, 214, 251, 270, 286, 340, 350, 355, 363, 392, 403, 411, 441, 449, 467, 496, 518, 529, 545, 607, 616, 641, 682, 720, 755, 757, 794, 794, 827, 828, 839, 879, 973, 982, 995, 1066, 1078, 1146, 1179, 1185, 1284, 1295, 1342, 1354, 1377, 1410, 1417, 1498, 1524, 1548, 1551, 1610, 1618, 1665, 1719, 1719, 2511, 2526, 3212, 3213]}, "(0, ζ, 0)": {"ζ = 0": [0, 0, 0, 75, 85, 114, 121, 123, 129, 143, 162, 171, 207, 219, 266, 273, 290, 331, 344, 361, 378, 404, 409, 423, 425, 452, 465, 509, 510, 533, 550, 616, 618, 642, 683, 716, 756, 757, 794, 800, 825, 832, 843, 868, 972, 983, 995, 1067, 1076, 1145, 1177, 1182, 1284, 1291, 1340, 1353, 1371, 1409, 1419, 1497, 1524, 1535, 1548, 1594, 1633, 1635, 1734, 1740, 2516, 2585, 3212, 3213], "ζ = 1/4*": [25, 45, 65, 85, 96, 102, 116, 123, 132, 150, 164, 170, 207, 209, 264, 274, 293, 324, 350, 357, 367, 386, 410, 422, 437, 453, 482, 494, 525, 530, 552, 614, 614, 642, 682, 716, 756, 756, 794, 801, 825, 831, 843, 870, 971, 984, 994, 1067, 1075, 1146, 1177, 1182, 1284, 1291, 1340, 1353, 1370, 1409, 1418, 1497, 1524, 1536, 1547, 1596, 1633, 1635, 1734, 1742, 2520, 2586, 3212, 3214], "ζ = 1/2": [45, 72, 73, 82, 99, 114, 114, 127, 132, 155, 167, 169, 207, 207, 252, 267, 311, 319, 345, 356, 363, 376, 394, 426, 442, 472, 477, 500, 514, 544, 550, 610, 612, 642, 681, 716, 755, 756, 794, 802, 824, 831, 843, 871, 970, 985, 993, 1067, 1075, 1147, 1178, 1182, 1284, 1291, 1340, 1353, 1369, 1409, 1416, 1497, 1523, 1537, 1547, 1597, 1632, 1636, 1734, 1744, 2523, 2587, 3211, 3214]}, "(0, 0, ζ)": {"ζ = 0": [0, 0, 0, 75, 85, 115, 121, 123, 129, 145, 162, 171, 207, 218, 266, 273, 290, 331, 348, 366, 378, 404, 409, 423, 423, 434, 463, 510, 516, 533, 543, 608, 616, 642, 683, 716, 757, 757, 795, 800, 825, 831, 843, 869, 972, 984, 995, 1075, 1076, 1145, 1177, 1182, 1284, 1295, 1340, 1354, 1385, 1415, 1419, 1497, 1532, 1535, 1548, 1594, 1600, 1635, 1715, 1734, 2516, 2531, 3212, 3213], "ζ = 1/4*": [22, 37, 55, 75, 84, 112, 120, 124, 131, 148, 162, 173, 201, 212, 259, 275, 288, 332, 358, 363, 375, 399, 401, 406, 440, 447, 471, 503, 516, 529, 544, 607, 616, 645, 682, 718, 756, 757, 795, 800, 825, 830, 839, 872, 972, 984, 994, 1075, 1076, 1146, 1178, 1182, 1284, 1296, 1340, 1354, 1385, 1415, 1418, 1497, 1531, 1536, 1548, 1593, 1602, 1634, 1717, 1732, 2517, 2530, 3212, 3213], "ζ = 1/2": [39, 58, 59, 71, 93, 111, 124, 128, 133, 151, 163, 171, 189, 213, 245, 272, 294, 345, 352, 360, 375, 389, 400, 403, 444, 458, 480, 499, 508, 530, 542, 606, 616, 647, 681, 720, 756, 756, 795, 799, 825, 829, 837, 874, 972, 984, 994, 1075, 1076, 1146, 1178, 1182, 1284, 1296, 1340, 1354, 1384, 1417, 1417, 1497, 1530, 1537, 1548, 1592, 1603, 1633, 1719, 1730, 2518, 2529, 3212, 3213]}}, "density_of_states": {"bin_width_cm-1": 200, "percent_of_modes": [18, 13, 12, 12, 10, 7, 7, 9, 6, 0, 0, 0, 3, 0, 0, 0, 3]}, "mean_frequency_cm-1": 866, "mean_frequency_by_element_cm-1": {"Li": 418, "H": 1657, "C": 922, "O": 514}, "debye_temperature_of_the_mean_frequency_K": 1662, "widest_gap_cm-1": 762, "branch_groups": [{"branches": 14, "range_cm-1": [0, 222], "kinetic_energy_percent": {"O": 68, "C": 28}}, {"branches": 17, "range_cm-1": [245, 557], "kinetic_energy_percent": {"O": 39, "Li": 33, "C": 26}}, {"branches": 2, "range_cm-1": [604, 619], "kinetic_energy_percent": {"C": 57, "O": 34}}, {"branches": 1, "range_cm-1": [640, 647], "kinetic_energy_percent": {"C": 56, "O": 39}}, {"branches": 1, "range_cm-1": [681, 683], "kinetic_energy_percent": {"C": 75, "O": 19}}, {"branches": 1, "range_cm-1": [715, 723], "kinetic_energy_percent": {"C": 53, "O": 43}}, {"branches": 2, "range_cm-1": [754, 762], "kinetic_energy_percent": {"C": 70, "O": 22}}, {"branches": 2, "range_cm-1": [792, 802], "kinetic_energy_percent": {"C": 68, "O": 28}}, {"branches": 3, "range_cm-1": [824, 847], "kinetic_energy_percent": {"C": 69, "O": 26}}, {"branches": 1, "range_cm-1": [866, 879], "kinetic_energy_percent": {"O": 61, "C": 34}}, {"branches": 1, "range_cm-1": [969, 973], "kinetic_energy_percent": {"H": 61, "C": 36}}, {"branches": 1, "range_cm-1": [982, 986], "kinetic_energy_percent": {"H": 67, "C": 32}}, {"branches": 1, "range_cm-1": [993, 995], "kinetic_energy_percent": {"C": 61, "O": 33}}, {"branches": 2, "range_cm-1": [1064, 1086], "kinetic_energy_percent": {"H": 95}}, {"branches": 1, "range_cm-1": [1145, 1147], "kinetic_energy_percent": {"C": 78, "O": 17}}, {"branches": 2, "range_cm-1": [1177, 1185], "kinetic_energy_percent": {"C": 57, "H": 30, "O": 13}}, {"branches": 2, "range_cm-1": [1283, 1297], "kinetic_energy_percent": {"C": 45, "H": 41, "O": 13}}, {"branches": 1, "range_cm-1": [1338, 1346], "kinetic_energy_percent": {"C": 65, "O": 29}}, {"branches": 1, "range_cm-1": [1353, 1355], "kinetic_energy_percent": {"C": 98}}, {"branches": 1, "range_cm-1": [1369, 1390], "kinetic_energy_percent": {"C": 69, "O": 23}}, {"branches": 2, "range_cm-1": [1405, 1423], "kinetic_energy_percent": {"C": 67, "O": 26}}, {"branches": 1, "range_cm-1": [1497, 1498], "kinetic_energy_percent": {"C": 70, "H": 30}}, {"branches": 3, "range_cm-1": [1523, 1559], "kinetic_energy_percent": {"H": 44, "C": 44, "O": 13}}, {"branches": 3, "range_cm-1": [1591, 1665], "kinetic_energy_percent": {"C": 77, "O": 19}}, {"branches": 2, "range_cm-1": [1713, 1745], "kinetic_energy_percent": {"C": 62, "O": 26, "H": 13}}, {"branches": 2, "range_cm-1": [2507, 2587], "kinetic_energy_percent": {"H": 90}}, {"branches": 2, "range_cm-1": [3211, 3214], "kinetic_energy_percent": {"H": 92}}], "zero_point_energy_meV_per_atom": 161.1, "vibrational_free_energy_meV_per_atom": {"50 K": 161, "100 K": 160, "200 K": 154, "298 K": 144, "600 K": 92, "1000 K": -20}, "vibrational_entropy_J_per_K_mol_atoms": {"50 K": 1.1, "100 K": 3.3, "200 K": 7.6, "298 K": 11.5, "600 K": 21.6, "1000 K": 31.6}, "isochoric_heat_capacity_J_per_K_mol_atoms": {"50 K": 2.1, "100 K": 4.5, "200 K": 8.3, "298 K": 11.4, "600 K": 17.5, "1000 K": 21.1}, "isochoric_specific_heat_at_298_K_J_per_g_K": 1.02, "mean_on_site_force_constant_N_per_m": {"Li": 77, "H": 209, "C": 805, "O": 469}, "rms_displacement_along_one_axis_at_298_K_Å": {"Li": 0.142, "H": 0.181, "C": 0.126, "O": 0.156}, "rms_displacement_along_one_axis_at_0_K_Å": {"Li": 0.084, "H": 0.126, "C": 0.059, "O": 0.072}, "rms_displacement_by_axis_at_298_K_Å": {"Li": {"a": 0.133, "b": 0.136, "c": 0.169}, "H": {"a": 0.187, "b": 0.158, "c": 0.215}, "C": {"a": 0.128, "b": 0.121, "c": 0.144}, "O": {"a": 0.155, "b": 0.14, "c": 0.192}}}, "structure": {"cell": {"a": 5.067, "b": 7.146, "c": 7.271, "alpha": 83.01, "beta": 75.9, "gamma": 81.79}, "sites": [["Li", "2i", 0.2494, 0.0308, 0.387], ["H", "2i", 0.1775, 0.1654, 0.0439], ["H", "2i", 0.3523, 0.4382, 0.3339], ["C", "2i", 0.0985, 0.3135, 0.0262], ["C", "2i", 0.1472, 0.6208, 0.8538], ["C", "2i", 0.2501, 0.4278, 0.8815], ["C", "2i", 0.2762, 0.7684, 0.7056], ["C", "2i", 0.4934, 0.6768, 0.2317], ["O", "2i", 0.1217, 0.8976, 0.6405], ["O", "2i", 0.2997, 0.5827, 0.3378], ["O", "2i", 0.4643, 0.2412, 0.3427], ["O", "2i", 0.467, 0.8507, 0.2205]], "relaxed_in": "r²SCAN", "starting_structure": "a measured one from the Crystallography Open Database"}, "ground_state": {"method": "r²SCAN", "program": "dft", "energy_above_hull_meV_per_atom": 135, "magnetic_order": "none"}, "notes_on_the_results": {"notes": ["The optical frequencies at Γ are without the shift of the longitudinal modes, which takes none above the highest.", "The zone's boundary is listed only where a wave doubles the cell. The softest mode there has 68% of its kinetic energy on O and 25% on C."]}, "run_times": {"this_property": ["r²SCAN single point, 334 runs: from 7 s (24 atoms, 96 k-points) to 25 s (48 atoms, 48 k-points) on 16 vCPUs (AMD EPYC), summing to 86 min.", "r²SCAN DFPT permittivity and Born charges with their ground state (24 atoms, 40 k-points, further k-points of its own for the field's response): 17 s on 16 vCPUs (AMD EPYC).", "phonopy, phonon spectrum and thermal properties from given force constants (24 atoms): 12 s on 4 vCPUs (AMD EPYC).", "phonopy, phonon density of states from given force constants (24 atoms): 5 s on 4 vCPUs (AMD EPYC).", "phonopy, phonon dispersion from given force constants (24 atoms): 2 s on 4 vCPUs (AMD EPYC).", "Together these used 23 vCPU-hours."]}}